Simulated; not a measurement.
{"material": "amorphous SiO₂/largely crystalline HfO₂ with an oxide layer of 50% Al and 50% Ta, at 10.9×10¹⁴ cations/cm²", "family": "thinner and thicker dipole layers between amorphous silica and largely crystalline hafnia", "design": {"dopant": "Ta", "codopant": "Al", "share": 50, "cations": 12}, "added_cations_1e14_per_cm2": {"Al": 5.44, "Ta": 5.44}, "method": "Learned potentials made this structure. NEP89 quenched the two films, and PET-MAD relaxed them, and then, with every mass set to 25 u, melted the middle of the stack at 5000 K, held it at 3200 K for 4.5 ps, cooled it to 1400 K in 9 ps and then to 100 K, and relaxed it. r²SCAN at 500 eV (PAW, Γ point, dipole correction) then relaxed it for up to 12 steps, towards 0.12 eV/Å. Atoms tagged 0 stayed where the potentials put them, and those tagged 2 moved as one body. The undoped stacks' and crystalline oxides' values were calculated beforehand in the DFT code, with the same PAW files. A threshold shift is the vacuum step of a blank, which is the same stack with a layer of HfO₂, less this stack's. The blank's layer has as many cations as this one. What HSE06 adds to the blank is taken from a blank with eight. No cell was tested for whether bonds still join the silica to the hafnia.", "check_against_measurements": "At this dose the method failed its check. With La, Al and Y, mean shifts from the blank were 0.37 V off, where predicting no shift gives 0.29, though the three came out in the measured order. From the stack with no layer, which wasn't the check's zero, they were 0.20 V off. The measured values were interpolated or scaled from other doses, and the other elements and quantities are unchecked at this one. Measured with Al alone, in other stacks: +40 mV for each 10¹⁴/cm² (Suarez-Segovia et al., IEEE Electron Device Letters), and +0.12 V for 0.56 nm of its oxide (Zheng et al., IEEE Transactions on Electron Devices, 2022). Measured with Ta alone, in other stacks: about +0.1 V from a cap of unknown dose (Sato et al., VLSI Symposium 2008).", "limits": "There is no silicon channel, gate metal or fixed charge, and the layer was put at the interface by hand. The potentials have no explicit long-range electrostatics. PET-MAD's energies favour large dipoles more than r²SCAN's do, so it probably exaggerates differences between layers. The slab's free faces can set its gap. The melt's height is fixed by an assumed volume for each oxide, which the added thickness mostly repeats.", "note": "This is one small glass. Its step scatters from glass to glass by 0.6 to 1.2 V, depending on the layer, so only the mean of many is a prediction. A state's shares are as the DFT code divides it among the atoms, and another division would give other shares.", "zero_of_the_shifts": "The blank only adds HfO₂ to HfO₂, which should shift nothing, yet its vacuum step lies 0.41 ± 0.05 V from that of the stack with no layer, for an unknown cause. So the zero of these shifts is unsure by about that much, and those from the blank were mostly more negative than the measured ones.", "threshold_shift_of_all_cells_V": {"mean": 0.024, "standard_error": 0.073, "cells": 128, "mean_from_the_stack_with_no_layer": 0.434}, "r2SCAN": {"vacuum_step_hafnia_less_silica_eV": -2.285, "slab_gap_eV": 3.215, "highest_filled_state_shares": {"O": 0.96, "Si": 0.04, "Hf": 0.0, "Al": 0.0, "Ta": 0.0}, "lowest_empty_state_shares": {"O": 0.38, "Si": 0.0, "Hf": 0.08, "Al": 0.01, "Ta": 0.53}, "threshold_shift_V": 0.542, "largest_force_left_eV_per_angstrom": 0.1, "dopants": {"Al": {"effective_coordination_number": 4.44, "oxygen_bond_angstrom": 1.816, "share_of_its_oxygens_on_Si": 0.2, "share_of_its_oxygens_on_Hf": 0.6}, "Ta": {"effective_coordination_number": 4.54, "oxygen_bond_angstrom": 1.9, "share_of_its_oxygens_on_Si": 0.12, "share_of_its_oxygens_on_Hf": 0.6}}, "Si_O_Si_bridges": 45, "oxygens_on_one_Si": 7, "O_O_bonds": 0}, "structure_from_the_learned_potentials": {"cell_angstrom": [10.5, 10.5, 30.0], "elements": "O O O O Si O O Si Si Si O O Si O O O O Si Si O O O O O Si Si O Si O O O O O Si Si Si O Si Si Si Si O O O O O O Si O O O O O O O O O O Si Si Si O O Si O O Si O O O Si O O O O O Hf O O Hf O O O O Hf O O O O O O O Hf O Hf O Hf O O Hf O O Hf Hf Hf Hf O Hf Hf O O Hf O O Hf O O O O O O Hf Hf O Hf O O O O O Hf Hf Hf O O Hf O Hf O O Hf O O O O Al Al O Ta O O Ta O O Ta O O Al O O O Al O Al O O Ta O Ta Al O O O O O O O O O Ta", "tags": "101101000001100010010001011001010111111110001101100101011110111010010001211112222122122111112211122211121112211212122121211121121212222212211222111111111111111111111111111111111111", "positions_angstrom": [[2.681, 7.098, 9.855], [8.428, 9.501, 7.303], [1.244, 2.427, 9.497], [2.211, 8.02, 13.782], [6.46, 1.243, 5.827], [7.104, 6.824, 11.46], [7.334, 5.438, 5.544], [0.918, 10.482, 6.341], [5.293, 10.36, 8.072], [8.407, 6.592, 6.002], [3.147, 2.494, 5.91], [8.914, 5.227, 12.432], [6.587, 8.193, 10.824], [2.041, 4.934, 5.88], [6.105, 4.55, 7.794], [6.341, 0.931, 7.419], [5.193, 0.079, 9.668], [0.314, 2.493, 8.154], [7.405, 8.448, 7.999], [1.758, 10.076, 10.161], [0.814, 1.424, 7.064], [8.409, 8.034, 5.172], [5.873, 8.886, 7.61], [4.735, 5.447, 9.76], [0.693, 5.272, 6.748], [6.209, 0.468, 10.887], [5.705, 1.592, 11.931], [3.574, 0.929, 5.955], [9.287, 2.164, 8.547], [5.14, 3.01, 9.95], [3.861, 0.274, 7.431], [3.281, 10.215, 12.498], [2.281, 0.068, 5.443], [0.596, 9.5, 9.144], [0.659, 8.628, 13.731], [10.223, 4.839, 11.586], [9.05, 3.494, 16.932], [1.15, 6.712, 9.525], [9.042, 1.149, 9.803], [7.309, 5.548, 12.438], [1.867, 0.038, 11.721], [7.872, 6.982, 7.494], [10.147, 10.115, 5.392], [5.003, 0.852, 5.157], [7.501, 1.027, 10.12], [0.226, 8.008, 9.572], [0.218, 3.897, 7.413], [5.263, 3.142, 11.612], [1.746, 1.654, 11.885], [9.927, 5.966, 5.977], [1.153, 6.205, 7.976], [5.082, 7.971, 10.277], [7.592, 0.254, 5.166], [0.715, 9.719, 12.555], [3.555, 4.084, 7.921], [9.903, 3.766, 10.464], [4.05, 6.449, 12.062], [6.44, 4.238, 11.987], [0.536, 2.552, 11.016], [6.264, 4.364, 6.162], [4.109, 6.722, 10.444], [9.734, 10.282, 9.342], [0.64, 5.956, 10.876], [4.898, 4.13, 8.834], [9.843, 1.445, 11.191], [6.743, 2.852, 5.712], [3.355, 4.049, 6.295], [0.816, 3.74, 12.327], [0.94, 9.397, 7.545], [4.732, 4.597, 5.606], [8.635, 9.6, 5.694], [7.56, 8.519, 9.586], [4.589, 9.433, 23.028], [7.764, 2.763, 19.047], [3.298, 0.602, 21.106], [3.297, 7.871, 21.09], [3.552, 6.139, 17.187], [7.358, 0.687, 24.787], [2.06, 9.432, 22.822], [0.818, 2.434, 24.41], [7.357, 7.689, 24.799], [8.384, 4.098, 21.211], [7.357, 4.182, 24.794], [4.914, 4.188, 24.836], [4.559, 8.083, 19.419], [4.914, 7.682, 24.839], [4.593, 2.436, 23.023], [5.352, 2.095, 19.948], [8.72, 5.589, 18.803], [0.72, 0.693, 21.236], [0.728, 4.32, 20.627], [5.05, 7.384, 17.52], [6.063, 2.434, 24.416], [9.836, 9.433, 23.03], [4.363, 3.931, 19.579], [7.788, 8.394, 18.727], [7.256, 9.09, 20.604], [4.916, 0.686, 24.839], [7.309, 5.942, 22.838], [6.061, 9.433, 24.42], [10.08, 6.02, 16.151], [6.093, 4.886, 18.798], [2.745, 2.468, 16.844], [0.812, 5.934, 24.412], [1.615, 2.568, 20.791], [1.939, 9.498, 20.702], [0.782, 9.43, 18.99], [3.475, 7.684, 23.307], [6.057, 5.935, 24.42], [8.157, 1.004, 21.132], [1.146, 1.048, 16.994], [8.722, 7.686, 23.321], [3.758, 4.121, 17.504], [7.307, 9.435, 22.834], [7.32, 5.739, 20.541], [4.592, 5.936, 23.02], [10.17, 4.188, 24.841], [3.233, 9.605, 18.978], [2.111, 7.687, 24.786], [6.033, 7.379, 20.594], [9.838, 5.937, 23.026], [1.835, 5.982, 20.672], [6.296, 7.039, 15.48], [3.177, 4.169, 21.185], [3.478, 4.185, 23.304], [9.211, 9.569, 20.273], [5.567, 9.887, 19.863], [2.064, 2.436, 22.822], [8.523, 7.359, 21.079], [2.111, 4.181, 24.779], [1.405, 9.3, 17.02], [3.48, 0.684, 23.305], [8.726, 4.186, 23.319], [10.171, 0.685, 24.839], [9.84, 2.438, 23.027], [0.816, 9.432, 24.411], [0.748, 7.685, 20.888], [8.728, 0.685, 23.316], [2.111, 0.682, 24.775], [2.849, 2.397, 19.236], [9.844, 7.894, 19.326], [2.062, 5.94, 22.826], [10.169, 7.682, 24.843], [7.313, 2.44, 22.832], [4.873, 8.229, 14.337], [4.211, 0.701, 19.432], [9.653, 7.683, 15.55], [2.861, 9.974, 15.659], [10.05, 1.905, 17.536], [3.498, 6.038, 19.304], [0.795, 6.263, 18.762], [3.998, 9.91, 14.245], [7.069, 5.446, 16.392], [7.939, 8.18, 15.762], [7.053, 2.663, 20.776], [10.322, 2.005, 19.368], [9.92, 8.366, 17.28], [2.414, 3.403, 13.304], [6.523, 9.572, 11.707], [4.384, 5.951, 15.328], [6.499, 10.099, 16.986], [5.654, 0.967, 16.492], [2.588, 2.657, 14.915], [8.019, 9.331, 17.211], [2.206, 7.492, 16.813], [2.273, 5.154, 13.861], [7.167, 3.964, 17.476], [6.826, 6.118, 13.864], [3.388, 6.555, 13.778], [9.731, 0.671, 20.367], [4.223, 1.201, 17.535], [3.898, 3.483, 12.366], [5.895, 4.244, 21.099], [8.988, 0.443, 17.336], [0.966, 3.618, 17.413], [10.046, 7.489, 13.794], [5.162, 0.693, 14.8], [6.305, 2.631, 16.594], [0.344, 9.234, 15.235], [10.246, 5.108, 17.69]]}, "structure_after_r2SCAN": {"cell_angstrom": [10.5, 10.5, 30.0], "elements": "O O O O Si O O Si Si Si O O Si O O O O Si Si O O O O O Si Si O Si O O O O O Si Si Si O Si Si Si Si O O O O O O Si O O O O O O O O O O Si Si Si O O Si O O Si O O O Si O O O O O Hf O O Hf O O O O Hf O O O O O O O Hf O Hf O Hf O O Hf O O Hf Hf Hf Hf O Hf Hf O O Hf O O Hf O O O O O O Hf Hf O Hf O O O O O Hf Hf Hf O O Hf O Hf O O Hf O O O O Al Al O Ta O O Ta O O Ta O O Al O O O Al O Al O O Ta O Ta Al O O O O O O O O O Ta", "tags": "101101000001100010010001011001010111111110001101100101011110111010010001211112222122122111112211122211121112211212122121211121121212222212211222111111111111111111111111111111111111", "positions_angstrom": [[2.709, 7.122, 9.807], [8.428, 9.501, 7.303], [1.265, 2.415, 9.482], [2.227, 7.938, 13.615], [6.46, 1.243, 5.827], [7.155, 6.775, 11.381], [7.334, 5.438, 5.544], [0.918, 10.482, 6.341], [5.293, 10.36, 8.072], [8.407, 6.592, 6.002], [3.147, 2.494, 5.91], [8.924, 5.162, 12.384], [6.614, 8.171, 10.824], [2.041, 4.934, 5.88], [6.105, 4.55, 7.794], [6.341, 0.931, 7.419], [5.195, 0.048, 9.673], [0.314, 2.493, 8.154], [7.405, 8.448, 7.999], [1.767, 10.11, 10.113], [0.814, 1.424, 7.064], [8.409, 8.034, 5.172], [5.873, 8.886, 7.61], [4.766, 5.449, 9.744], [0.693, 5.272, 6.748], [6.218, 0.427, 10.882], [5.713, 1.557, 11.917], [3.574, 0.929, 5.955], [9.287, 2.164, 8.547], [5.115, 2.976, 9.918], [3.861, 0.274, 7.431], [3.301, 10.178, 12.393], [2.281, 0.068, 5.443], [0.593, 9.502, 9.131], [0.677, 8.535, 13.573], [10.243, 4.849, 11.528], [9.042, 3.222, 16.733], [1.174, 6.722, 9.512], [9.035, 1.142, 9.79], [7.324, 5.485, 12.344], [1.88, 0.047, 11.668], [7.872, 6.982, 7.494], [10.147, 10.115, 5.392], [5.003, 0.852, 5.157], [7.499, 0.999, 10.12], [0.246, 8.013, 9.591], [0.218, 3.897, 7.413], [5.269, 3.093, 11.565], [1.75, 1.667, 11.886], [9.927, 5.966, 5.977], [1.153, 6.205, 7.976], [5.089, 7.963, 10.335], [7.592, 0.254, 5.166], [0.727, 9.724, 12.5], [3.555, 4.084, 7.921], [9.939, 3.813, 10.37], [4.003, 6.328, 12.01], [6.461, 4.178, 11.901], [0.526, 2.577, 10.966], [6.264, 4.364, 6.162], [4.115, 6.711, 10.419], [9.733, 10.274, 9.36], [0.703, 5.967, 10.881], [4.898, 4.13, 8.834], [9.828, 1.491, 11.173], [6.743, 2.852, 5.712], [3.355, 4.049, 6.295], [0.796, 3.724, 12.266], [0.94, 9.397, 7.545], [4.732, 4.597, 5.606], [8.635, 9.6, 5.694], [7.564, 8.532, 9.584], [4.556, 9.102, 22.813], [7.734, 2.48, 18.834], [3.278, 0.279, 20.893], [3.274, 7.55, 20.899], [3.543, 5.831, 16.993], [7.325, 0.356, 24.572], [2.027, 9.1, 22.606], [0.785, 2.103, 24.195], [7.325, 7.358, 24.584], [8.36, 3.787, 21.002], [7.325, 3.851, 24.578], [4.882, 3.856, 24.621], [4.53, 7.762, 19.249], [4.882, 7.35, 24.624], [4.561, 2.105, 22.808], [5.326, 1.775, 19.777], [8.706, 5.264, 18.535], [0.692, 0.363, 21.033], [0.702, 3.997, 20.45], [5.03, 7.092, 17.362], [6.03, 2.103, 24.201], [9.804, 9.102, 22.815], [4.343, 3.606, 19.371], [7.797, 8.102, 18.516], [7.243, 8.777, 20.387], [4.883, 0.355, 24.624], [7.276, 5.611, 22.623], [6.029, 9.102, 24.204], [10.094, 5.756, 15.856], [6.058, 4.61, 18.597], [2.741, 2.14, 16.66], [0.78, 5.603, 24.197], [1.583, 2.239, 20.577], [1.91, 9.179, 20.499], [0.747, 9.136, 18.812], [3.442, 7.353, 23.092], [6.025, 5.604, 24.204], [8.133, 0.678, 20.894], [1.148, 0.754, 16.873], [8.689, 7.354, 23.106], [3.715, 3.816, 17.318], [7.275, 9.104, 22.619], [7.295, 5.419, 20.323], [4.559, 5.605, 22.804], [10.138, 3.857, 24.626], [3.203, 9.285, 18.765], [2.078, 7.356, 24.57], [6.027, 7.073, 20.388], [9.805, 5.606, 22.811], [1.81, 5.647, 20.452], [6.273, 6.887, 15.39], [3.151, 3.836, 20.97], [3.445, 3.854, 23.089], [9.207, 9.222, 20.121], [5.546, 9.571, 19.666], [2.032, 2.105, 22.606], [8.506, 7.018, 20.862], [2.079, 3.85, 24.564], [1.433, 9.02, 16.865], [3.447, 0.353, 23.09], [8.693, 3.855, 23.104], [10.138, 0.354, 24.624], [9.808, 2.107, 22.812], [0.784, 9.1, 24.196], [0.736, 7.35, 20.671], [8.696, 0.354, 23.101], [2.078, 0.351, 24.56], [2.822, 2.077, 19.031], [9.83, 7.568, 19.119], [2.029, 5.609, 22.611], [10.136, 7.351, 24.628], [7.281, 2.109, 22.617], [4.835, 8.043, 14.253], [4.207, 0.377, 19.232], [9.681, 7.451, 15.329], [2.875, 9.807, 15.557], [10.045, 1.629, 17.351], [3.483, 5.732, 19.113], [0.79, 5.922, 18.535], [3.986, 9.732, 14.117], [7.048, 5.226, 16.208], [7.98, 7.956, 15.565], [7.042, 2.342, 20.553], [10.299, 1.705, 19.187], [9.947, 8.042, 17.093], [2.392, 3.229, 13.178], [6.546, 9.542, 11.723], [4.423, 5.712, 15.18], [6.527, 9.824, 16.784], [5.687, 0.715, 16.342], [2.567, 2.414, 14.755], [8.049, 9.062, 17.02], [2.224, 7.202, 16.552], [2.235, 4.992, 13.839], [7.166, 3.745, 17.274], [6.822, 6.035, 13.76], [3.339, 6.397, 13.714], [9.717, 0.33, 20.135], [4.259, 0.91, 17.386], [3.911, 3.441, 12.326], [5.874, 3.926, 20.88], [9.011, 0.139, 17.202], [0.948, 3.306, 17.198], [10.079, 7.38, 13.566], [5.183, 0.484, 14.657], [6.298, 2.391, 16.425], [0.355, 9.038, 15.11], [10.24, 4.83, 17.392]]}, "run_times": ["melt and quench of 2 cells with the learned potential PET-MAD, 64 runs (180 atoms): 3,320 to 6,117 s each on 4 vCPUs (AMD EPYC, Intel Xeon).", "r²SCAN relaxation, 128 runs (180 atoms): 128 to 906 s each on 16 vCPUs (AMD EPYC, Intel Xeon).", "HSE06 single point, 4 runs (180 atoms): 454 to 671 s each on 16 vCPUs (AMD EPYC)."]}